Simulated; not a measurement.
{"property": "hyperfine couplings of a paramagnetic defect, as ESR and ENDOR would see them", "host": "monoclinic HfO₂", "formula": "HfO2", "defect": "Si on a site of Hf next to Zr on a site of Hf", "symbol": "Si_Hf–Zr_Hf", "charge": -1, "spin_S": "1/2", "method": "Every coupling is calculated by DFT, and not measured, in the plane-wave PAW program VASP 6.6.1 (a patched build), with the tensors as in Szász, Hornos, Marsman and Gali (Phys. Rev. B 88, 075202). Each is under its method's name: the screened hybrid HSE06; DD-PBE0, an unscreened hybrid with a share of 1/ε∞ = 0.22 of exact exchange (with ε∞ from r²SCAN in our DFT code); the meta-GGA r²SCAN; or the GGA PBEsol. With less exact exchange a trapped carrier tends to spread further. The cell has 144 sites, on r²SCAN's lattice from our DFT code, with the Γ point alone, a cutoff of 400 eV and the PAW files Hf_sv, O, Si_GW and Zr_sv_GW. The starting structure and the spin came from an earlier search over sites, shapes and spins, in r²SCAN and HSE06 in our DFT code. HSE06 relaxed it at that spin, aiming at forces under 0.05 eV/Å. Each method was then made self-consistent at that one structure and spin, from HSE06's orbitals. The contact term includes VASP's perturbative term for the core's polarisation at O, which VASP finds with a GGA's potential in every method. It leaves out the frozen core's polarisation at Hf, Si and Zr. No quadrupole coupling is given for Hf, as the field gradient there depends too much on the PAW file or on spin–orbit coupling. The calculation is scalar-relativistic, with no spin–orbit coupling, and so has no g shift and no orbital term. It has no vibrations either. Nuclear spins, moments and abundances are from EasySpin's table, after Stone (IAEA INDC(NDS)-0658 and 0650).", "lab_check": "For nuclei other than transition-metal guests' own, the method passed its check against 73 measured couplings of 45 centres: HSE06's median error in a coupling's size was 7%, with 65 within 30%. DD-PBE0's was 7%, r²SCAN's 10% and PBEsol's 19%. HSE06's median error in 16 measured quadrupole couplings' sizes was 8%, and 58 of 71 centres had the point group of their source's model. Signs weren't checked, and many of the measured values were read from abstracts or from others' tables. Another 8 measured centres have no finished calculation.", "known_error": "In tests in HSE06 on a few centres, the largest coupling of the atom with the most spin changed by up to 7% in a cell twice as large (5 centres, in SiC, AlN, Si₃N₄ and HfO₂), by up to 3% with a higher cutoff and finer grids (9 centres), and by under 1% when relaxed further (10). In the first two of those tests, weaker couplings changed by up to 11% and 6%. All of those were at the Γ point. For five more centres in smaller cells of InGaZnO₄, In₂O₃ and ZnO, three of them at a mean-value point, the higher cutoff and finer grids changed none by over 4%. In narrower gaps the spin reaches further, and the errors are larger: for Se⁺ in Si, in PBEsol, 512 sites on a mesh changed the nearest Si's coupling by about 20%, and a weaker one by over a factor of two. Each PAW file was tested on a few small radicals or free ions, against all-electron X2C in PySCF in the same functional, with the coupling's operator by our own code. Each isotope below has VASP's error in a for the worst test with s-like spin, and for the worst with pure p or d spin, whose a comes from polarisation alone, where there was such a test. Those errors are percentages of the all-electron HSE06 value, and a positive one lies on the side away from zero. With p or d spin, much of r²SCAN's and PBEsol's difference from HSE06 in a is this error in the core's treatment, so b and the atoms' spins compare the functionals more fairly. The field gradients weren't tested in that way. Quadrupole couplings of B, Zn, Ga, Ge and In may be somewhat off. Searching 61 defects again, with three times the random moves, found a lower state at 7 of their 183 stable charges (4%).", "definitions": "Couplings are for H = S·A·I, with the state's whole spin S, and include the sign of the isotope's magnetic moment. The isotropic part a is the contact term. The axial part b is half of the dipolar principal value of largest size, so an axial tensor has a + 2b along its axis and a − b across it. At g = 2, 28.0 MHz splits a line by 1 mT. Vzz is the electric field gradient's principal value of largest size, and η is |Vxx − Vyy|/|Vzz|. In the methods other than HSE06, b and Vzz are from the principal values whose axes lie nearest to HSE06's. An atom's spin is the net spin, in electrons, of all the space that is nearer to it than to any other atom, so a vacancy's is shared among its neighbours. The parts by angular momentum are those within its PAW sphere, which misses much of a diffuse orbital and can take in some of a neighbour's. Places are in Å from the defect's middle. They and the axes are in the Cartesian frame of the primitive cell below. A small v is a vacancy.", "notes": ["A small a of Zr is rough, and wasn't used in finding the point group. The couplings were calculated with VASP's fine grid doubled. "], "structure_in_HSE06": {"in_words": "One Zr lies on a 7-fold site of Hf, with 7 O at 2.09 to 2.22 Å. One Si lies 0.61 Å from a 7-fold site of Hf, with 3 O at 1.67 to 1.70 Å. Those two atoms are 3.33 Å apart.", "atoms_as_element_x_y_z_spin": ["Zr 0.53 1.00 -1.22 0.01", "Si -0.53 -1.00 1.22 0.61", "O -1.15 0.28 2.09 0.05", "O -1.75 -2.15 1.14 0.05", "O -0.77 -0.49 -0.38 0.05", "O -1.24 2.08 -1.51 0.00", "O 1.73 0.06 0.28 0.04", "O 1.10 2.52 0.19 0.00", "O -0.31 0.27 -3.06 0.00", "O 2.05 -0.14 -2.27 0.00", "O 1.56 2.54 -2.43 0.00", "O 1.23 -2.82 0.13 0.04", "O 0.76 -2.73 2.93 0.05", "O 1.28 0.01 3.17 0.03", "Hf -2.50 -1.62 -0.84 0.00"]}, "spin_on_all_atoms_by_element": {"HSE06": {"Hf": 0.04, "O": 0.35, "Si": 0.61, "Zr": 0.01}, "DD-PBE0": {"Hf": 0.04, "O": 0.35, "Si": 0.61, "Zr": 0.01}, "r²SCAN": {"Hf": 0.04, "O": 0.34, "Si": 0.61, "Zr": 0.01}, "PBEsol": {"Hf": 0.06, "O": 0.37, "Si": 0.56, "Zr": 0.01}}, "isotopes": {"²⁹Si": {"I": "1/2", "γ/2π_MHz/T": -8.465, "natural_abundance_percent": 4.6832, "tests_on_radicals": {"with s-like spin": {"all_electron_a_in_HSE06_MHz": -416, "VASP's_error_percent": {"HSE06": 1, "r²SCAN": -5, "PBEsol": 2}}, "with pure p spin": {"all_electron_a_in_HSE06_MHz": -145, "VASP's_error_percent": {"HSE06": 3, "r²SCAN": -15, "PBEsol": 8}}, "VASP's_error_in_b_in_HSE06_percent": -1}}, "⁹¹Zr": {"I": "5/2", "γ/2π_MHz/T": -3.975, "Q_barn": -0.176, "natural_abundance_percent": 11.22, "tests_on_radicals": {"with pure d spin": {"all_electron_a_in_HSE06_MHz": 241, "VASP's_error_percent": {"HSE06": 16, "r²SCAN": 58}}, "with s-like spin": {"all_electron_a_in_HSE06_MHz": -255, "VASP's_error_percent": {"HSE06": -12, "r²SCAN": -9, "PBEsol": -10}}, "VASP's_error_in_b_in_HSE06_percent": 0}}, "¹⁷O": {"I": "5/2", "γ/2π_MHz/T": -5.774, "Q_barn": -0.0256, "natural_abundance_percent": 0.038, "tests_on_radicals": {"with s-like spin": {"all_electron_a_in_HSE06_MHz": -275, "VASP's_error_percent": {"HSE06": 3, "r²SCAN": 15, "PBEsol": 6}}, "with pure p spin": {"all_electron_a_in_HSE06_MHz": -58.8, "VASP's_error_percent": {"HSE06": 5, "r²SCAN": 69, "PBEsol": 19}}, "VASP's_error_in_b_in_HSE06_percent": 2}}, "¹⁷⁷Hf": {"I": "7/2", "γ/2π_MHz/T": 1.728, "Q_barn": 3.37, "natural_abundance_percent": 18.6, "tests_on_radicals": {"with pure d spin": "none", "with s-like spin": {"all_electron_a_in_HSE06_MHz": 511, "VASP's_error_percent": {"HSE06": 10, "r²SCAN": 10, "PBEsol": 12}}, "VASP's_error_in_b_in_HSE06_percent": -7}}}, "about_the_shells": "No symmetry was imposed on the runs. The approximate point group has those of the crystal's operations that keep the nearby atoms within 0.07 Å (0.2 Å in a flexible network, if its bonds match), and the main spins and their couplings within 15%, in HSE06 or on a mesh if one was run. Spins and tensors are averaged over it, since the supercell and its k-point often have less symmetry than the defect. Where they split like nuclei by more than that, the group found is too low. A shell is the nuclei of one element that lie about as far from the defect's middle and whose principal values match within about 5% of the largest, by symmetry or by chance. Its values are their mean, and its place, neighbours and axis are those of one of them. Only the defect's own atoms, those with the most spin and the most strongly coupled are given, and none that lies nearly as close to the defect's image in the next cell. The values are for one frozen structure, whose spin can be gathered on fewer atoms than ESR finds. A real centre that hops or tunnels between like distortions shows their average, and one on another of the host's sites may differ.", "approximate_point_group": "C1", "shells": [{"nucleus": "²⁹Si", "count": 1, "role": "the defect's own and the one with the most spin in HSE06", "place_Å": "-0.53 -1.00 1.22", "neighbours": "3 O at 1.67 to 1.70 Å", "spin_on_each_atom": {"HSE06": 0.611, "DD-PBE0": 0.607, "r²SCAN": 0.611, "PBEsol": 0.562}, "spin_in_its_sphere_in_HSE06": {"s": 0.186, "p": 0.175, "d": 0.006}, "isotropic_a_MHz": {"HSE06": -1745, "DD-PBE0": -1737, "r²SCAN": -1734, "PBEsol": -1614}, "axial_b_MHz": {"HSE06": -60.2, "DD-PBE0": -59.7, "r²SCAN": -59.4, "PBEsol": -53.5}, "principal_values_in_HSE06_MHz": [-1866, -1686, -1685], "axis_of_b_in_HSE06": "0.91 -0.29 0.29"}, {"nucleus": "⁹¹Zr", "count": 1, "role": "the defect's own", "place_Å": "0.53 1.00 -1.22", "from_the_nearest_atom_with_the_most_spin_Å": 3.33, "neighbours": "7 O at 2.09 to 2.22 Å", "spin_on_each_atom": {"HSE06": 0.007, "DD-PBE0": 0.008, "r²SCAN": 0.009, "PBEsol": 0.014}, "spin_in_its_sphere_in_HSE06": {"d": 0.005}, "isotropic_a_MHz": {"HSE06": 2.73, "DD-PBE0": 2.88, "r²SCAN": 2.98, "PBEsol": 3.42}, "axial_b_MHz": {"HSE06": 0.23, "DD-PBE0": 0.24, "r²SCAN": 0.27, "PBEsol": 0.45}, "principal_values_in_HSE06_MHz": [3.19, 2.55, 2.44], "axis_of_b_in_HSE06": "-0.31 0.59 0.75", "quadrupole_coupling_eQVzz/h_MHz": {"HSE06": 34.2, "DD-PBE0": 34.1, "r²SCAN": 33.1, "PBEsol": 33.3}, "η_in_HSE06": 0.87}, {"nucleus": "¹⁷O", "count": 1, "place_Å": "-1.15 0.28 2.09", "from_the_nearest_atom_with_the_most_spin_Å": 1.67, "neighbours": "1 Si at 1.67 Å and 2 Hf at 2.11 to 2.19 Å", "spin_on_each_atom": {"HSE06": 0.053, "DD-PBE0": 0.053, "r²SCAN": 0.051, "PBEsol": 0.053}, "spin_in_its_sphere_in_HSE06": {"s": 0.007, "p": 0.036}, "isotropic_a_MHz": {"HSE06": -63.9, "DD-PBE0": -63.7, "r²SCAN": -64.9, "PBEsol": -61.4}, "core's_part_of_a_in_HSE06_MHz": 5.45, "axial_b_MHz": {"HSE06": -8.68, "DD-PBE0": -8.69, "r²SCAN": -8.49, "PBEsol": -8.06}, "principal_values_in_HSE06_MHz": [-81.2, -55.9, -54.5], "axis_of_b_in_HSE06": "0.69 -0.69 -0.20", "quadrupole_coupling_eQVzz/h_MHz": {"HSE06": -3.36, "DD-PBE0": -3.34, "r²SCAN": -3.2, "PBEsol": -3.16}, "η_in_HSE06": 0.56}, {"nucleus": "¹⁷O", "count": 1, "place_Å": "-1.75 -2.15 1.14", "from_the_nearest_atom_with_the_most_spin_Å": 1.67, "neighbours": "1 Si at 1.67 Å and 2 Hf at 2.10 to 2.18 Å", "spin_on_each_atom": {"HSE06": 0.054, "DD-PBE0": 0.054, "r²SCAN": 0.052, "PBEsol": 0.054}, "spin_in_its_sphere_in_HSE06": {"s": 0.006, "p": 0.04}, "isotropic_a_MHz": {"HSE06": -49.0, "DD-PBE0": -48.7, "r²SCAN": -50.2, "PBEsol": -46.4}, "core's_part_of_a_in_HSE06_MHz": 6.49, "axial_b_MHz": {"HSE06": -9.1, "DD-PBE0": -9.12, "r²SCAN": -8.96, "PBEsol": -8.67}, "principal_values_in_HSE06_MHz": [-67.2, -40.3, -39.5], "axis_of_b_in_HSE06": "0.94 0.15 0.31", "quadrupole_coupling_eQVzz/h_MHz": {"HSE06": -2.95, "DD-PBE0": -2.93, "r²SCAN": -2.78, "PBEsol": -2.69}, "η_in_HSE06": 0.6}, {"nucleus": "¹⁷O", "count": 1, "place_Å": "0.76 -2.73 2.93", "from_the_nearest_atom_with_the_most_spin_Å": 2.75, "neighbours": "3 Hf at 2.07 to 2.13 Å", "spin_on_each_atom": {"HSE06": 0.052, "DD-PBE0": 0.053, "r²SCAN": 0.051, "PBEsol": 0.053}, "spin_in_its_sphere_in_HSE06": {"s": 0.005, "p": 0.022}, "isotropic_a_MHz": {"HSE06": -46.5, "DD-PBE0": -46.3, "r²SCAN": -49.7, "PBEsol": -43.1}, "core's_part_of_a_in_HSE06_MHz": 3.07, "axial_b_MHz": {"HSE06": -4.83, "DD-PBE0": -4.87, "r²SCAN": -4.83, "PBEsol": -4.63}, "principal_values_in_HSE06_MHz": [-56.2, -41.8, -41.6], "axis_of_b_in_HSE06": "0.37 -0.65 0.66", "quadrupole_coupling_eQVzz/h_MHz": {"HSE06": 0.91, "DD-PBE0": 0.88, "r²SCAN": 0.88, "PBEsol": 0.7}, "η_in_HSE06": 0.48}, {"nucleus": "¹⁷O", "count": 1, "place_Å": "-0.77 -0.49 -0.38", "from_the_nearest_atom_with_the_most_spin_Å": 1.7, "neighbours": "1 Si at 1.70 Å, 1 Hf at 2.12 Å and 1 Zr at 2.14 Å", "spin_on_each_atom": {"HSE06": 0.045, "DD-PBE0": 0.045, "r²SCAN": 0.043, "PBEsol": 0.045}, "spin_in_its_sphere_in_HSE06": {"s": 0.004, "p": 0.033}, "isotropic_a_MHz": {"HSE06": -31.7, "DD-PBE0": -31.5, "r²SCAN": -33.0, "PBEsol": -29.0}, "core's_part_of_a_in_HSE06_MHz": 5.54, "axial_b_MHz": {"HSE06": -7.72, "DD-PBE0": -7.72, "r²SCAN": -7.52, "PBEsol": -7.17}, "principal_values_in_HSE06_MHz": [-47.1, -24.3, -23.7], "axis_of_b_in_HSE06": "0.61 -0.31 0.73", "quadrupole_coupling_eQVzz/h_MHz": {"HSE06": 2.52, "DD-PBE0": 2.48, "r²SCAN": 2.27, "PBEsol": 2.2}, "η_in_HSE06": 0.84}, {"nucleus": "¹⁷O", "count": 1, "place_Å": "1.23 -2.82 0.13", "from_the_nearest_atom_with_the_most_spin_Å": 2.75, "neighbours": "3 Hf at 2.05 to 2.15 Å", "spin_on_each_atom": {"HSE06": 0.036, "DD-PBE0": 0.036, "r²SCAN": 0.035, "PBEsol": 0.036}, "spin_in_its_sphere_in_HSE06": {"s": 0.003, "p": 0.012}, "isotropic_a_MHz": {"HSE06": -29.6, "DD-PBE0": -29.5, "r²SCAN": -31.9, "PBEsol": -27.6}, "core's_part_of_a_in_HSE06_MHz": 1.66, "axial_b_MHz": {"HSE06": -2.95, "DD-PBE0": -2.97, "r²SCAN": -2.95, "PBEsol": -2.74}, "principal_values_in_HSE06_MHz": [-35.5, -26.8, -26.6], "axis_of_b_in_HSE06": "-0.47 0.73 0.50", "quadrupole_coupling_eQVzz/h_MHz": {"HSE06": -0.85, "DD-PBE0": -0.87, "r²SCAN": -0.95, "PBEsol": -0.97}, "η_in_HSE06": 0.45}, {"nucleus": "¹⁷⁷Hf", "count": 1, "place_Å": "-2.89 1.45 1.83", "from_the_nearest_atom_with_the_most_spin_Å": 3.46, "neighbours": "7 O at 2.03 to 2.24 Å", "spin_on_each_atom": {"HSE06": 0.009, "DD-PBE0": 0.009, "r²SCAN": 0.01, "PBEsol": 0.011}, "spin_in_its_sphere_in_HSE06": {"p": 0.001, "d": 0.009}, "isotropic_a_MHz": {"HSE06": 15.3, "DD-PBE0": 15.5, "r²SCAN": 14.8, "PBEsol": 16.2}, "axial_b_MHz": {"HSE06": 0.95, "DD-PBE0": 0.97, "r²SCAN": 0.84, "PBEsol": 0.98}, "principal_values_in_HSE06_MHz": [17.2, 14.5, 14.2], "axis_of_b_in_HSE06": "0.82 -0.54 0.18"}], "agreement_between_methods": {"about": "Each is against HSE06. The overlap is 1 − Σ|s − s′|/Σ(|s| + |s′|) over all atoms, and is 1 where their spins are the same. The counts and the mean are over the shells above that have a principal value of 5 MHz or more in HSE06, and the mean is of the changes' sizes, in the principal value whose axis lies nearest to that of HSE06's largest. DD-PBE0 has nearly HSE06's share of exact exchange in this host, so their agreement is little test.", "DD-PBE0": {"overlap_of_the_atoms'_spins": 1.0, "shells_with_the_same_sign_of_a": "7 of 7", "same_strongest_shell": true, "mean_change_in_the_largest_principal_value_percent": 0}, "r²SCAN": {"overlap_of_the_atoms'_spins": 0.99, "shells_with_the_same_sign_of_a": "7 of 7", "same_strongest_shell": true, "mean_change_in_the_largest_principal_value_percent": 3}, "PBEsol": {"overlap_of_the_atoms'_spins": 0.95, "shells_with_the_same_sign_of_a": "7 of 7", "same_strongest_shell": true, "mean_change_in_the_largest_principal_value_percent": 6}}, "host_crystal": {"space_group": "P2_1/c", "primitive_cell_Å": ["5.1136 0.0000 -0.0068", "0.0000 5.1816 0.0000", "-0.8647 0.0000 5.2237"], "supercell_matrix": [[-1, 2, -1], [1, 2, 1], [2, -1, -1]], "nearest_image_Å": 12.4}, "run_times": ["a rough start in PBEsol or PBEsol+U, an HSE06 relaxation, and the couplings in HSE06 and then in the three other methods, in VASP (144 atoms): 11,007 s on 16 vCPUs (AMD EPYC)."]}